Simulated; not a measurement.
{"material": "amorphous Nb₄₀Ta₃₀Ti₃₀ oxide", "nominal_atomic_percent": {"Nb": 11.94, "O": 70.15, "Ta": 8.96, "Ti": 8.96}, "how_its_cells_were_made": "The learned potential PET-MAD-S 1.6 cooled 6 melts of about 100 atoms (starting temperature 4100 to 4400 K) at 90 to 97 K/ps, with its pressure corrected to DFT's, to 45% of their starting temperature, and then to 300 K in a few ps. VASP, in r²SCAN+rVV10 without spin, then relaxed each glass's atoms and volume at 0 K. Springs kept the hot anions from pairing. So fast a quench leaves more disorder than a real glass has, and the composition may really crystallise or unmix.", "cells": 6, "density": {"method": "The volume that VASP's r²SCAN+rVV10 gave after the learned potential's quench.", "known_error": "It was 4% from the measured density (root mean square) in 45 oxide glasses and dense films.", "g_per_cm3": 5.34}, "thermal_conductivity": {"method": "Calculated by the harmonic theory of Allen and Feldman, in r²SCAN+rVV10 without spin, by our plane-wave PAW DFT code. That relaxed each cell's atoms again at its volume, to 0.003 eV/Å, and found its force constants by perturbation theory, at 500 eV and Γ. They were interpolated to 4×4×4 wavevectors, with the long-ranged forces of the Born charges. A mode's diffusivity sums its couplings to the others by the heat flux, and we gave that sum's delta function a Gaussian's standard deviation of 1.1 to 1.2 meV, which is four spacings of the lower half of the modes. The modes have Bose–Einstein statistics, and the structure is frozen at every temperature. Anharmonicity, the long free paths of sound waves, any electrons' heat and a film's interfaces are left out.", "known_error": "It usually reads low, and it failed its check on films. For about 55 bulk oxide glasses at room temperature, it gave a median 0.8 of the measured value, and 0.65 to 1.1 for eight in ten. About a quarter of those were measured as diffusivities, which we multiplied by our own heat capacities. For 19 oxide and nitride films the median was 0.8 too, but that range was 0.5 to 1.6, and it predicted the changes between one laboratory's films no better than assuming none. In–Zn and In–Ga–Zn oxides read 0.45 to 0.75, and no oxide of Hf or Zr could be checked. Other temperatures are nearly unchecked, and the cold values can be much lower still, as Si₃N₄'s was at 100 K.", "numerical_tests": "In tests on three to fourteen oxide cells each, other k-points, a higher cutoff or HSE06 moved the value at 300 K by under 2%. Twice the atoms moved Al₂O₃'s by 2%, and SiO₂'s by −1 ± 8%. VASP's force constants, with our own sum, agreed within 3% in two cells.", "cautions": ["Some of these results are doubtful; see the notes after them."], "at_300_k_w_per_m_k": 0.811, "its_standard_error_over_the_cells": 0.02, "by_cell_at_300_k_w_per_m_k": {"1": 0.861, "2": 0.769, "3": 0.815, "4": 0.786, "5": 0.767, "6": 0.867}, "thermal_diffusivity_at_300_k_mm2_per_s": 0.354, "by_temperature_w_per_m_k": {"100 K": 0.408, "150 K": 0.563, "200 K": 0.673, "250 K": 0.753, "300 K": 0.811, "400 K": 0.887, "500 K": 0.931, "600 K": 0.958}, "notes_on_the_results": {"cautions": ["In cells 1 and 3, some interpolated modes away from Γ are imaginary, and are left out.", "In cells 1 and 3, halving or doubling the Gaussian changes the value at 100 K by 11 to 12%."]}}, "minimum_thermal_conductivity": {"method": "Cahill and Pohl's formula, for comparison, with the speeds of sound from Voigt's averages of VASP's r²SCAN+rVV10 elastic constants. For those a learned potential proposed how the ions follow a strain.", "known_error": "For about 75 oxides and nitrides, the value at 300 K was a median 1.0 times the measured one, and 0.7 to 1.6 for eight in ten. Such cells' Young's moduli average about a fifth under the measured ones, so the speeds are probably a tenth low.", "longitudinal_and_transverse_speeds_km_per_s": [4.64, 2.5], "at_300_k_w_per_m_k": 0.87, "at_high_temperature_w_per_m_k": 0.95}, "thermodynamics": {"method": "Our harmonic sums over the same r²SCAN+rVV10 modes of our DFT code, at constant volume.", "known_error": "They weren't checked against measurements. They leave out anharmonicity, expansion, the glass transition and the configurational entropy.", "heat_capacity_j_per_g_k": {"100 K": 0.174, "150 K": 0.265, "200 K": 0.335, "250 K": 0.389, "300 K": 0.429, "400 K": 0.481, "500 K": 0.512, "600 K": 0.531}, "vibrational_entropy_at_300_k_j_per_k_and_mole_of_atoms": 19.2, "zero_point_energy_mev_per_atom": 72.4}, "vibrations": {"method": "Our sums over the same harmonic r²SCAN+rVV10 modes and Allen–Feldman diffusivities of our DFT code, with the cells pooled. A participation ratio is 1 where all atoms share a mode's energy equally.", "known_error": "They weren't checked against measurements. In four cells of various glasses, VASP's wavenumbers agreed within about 5 cm⁻¹ (root mean square). So small a cell describes the lowest band poorly, and overstates a localised mode's participation ratio.", "columns": ["per cent of the modes", "their mean diffusivity in mm²/s", "per cent of the conductivity at 300 K", "their mean participation ratio at Γ", "per cent of the infrared intensity at Γ, by the Born charges of every cell"], "by_wavenumber_per_cm": {"0 to 100": [9.0, 0.596, 20.3, 0.26, 0.8], "100 to 200": [16.6, 0.408, 24.9, 0.4, 5.1], "200 to 300": [17.4, 0.366, 21.7, 0.44, 14.5], "300 to 400": [14.7, 0.298, 13.5, 0.4, 13.7], "400 to 500": [12.3, 0.229, 7.5, 0.32, 15.6], "500 to 600": [9.6, 0.226, 4.8, 0.25, 18.6], "600 to 700": [8.9, 0.22, 3.6, 0.24, 21.1], "700 to 800": [3.1, 0.232, 1.0, 0.2, 4.8], "800 to 900": [4.5, 0.374, 1.9, 0.25, 4.0], "900 to 1000": [3.7, 0.249, 0.8, 0.15, 1.7], "1000 to 1100": [0.1, 0.01, 0.0, 0.06, 0.0]}}, "dielectric_response": {"method": "Perturbation theory in r²SCAN+rVV10 by our DFT code, on a shifted 2×2×2 mesh, with the ions' part from the harmonic modes at Γ. One soft mode can dominate that part in a cell, so these are medians over every cell.", "known_error": "These weren't themselves checked against measurements. In 356 oxide cells both constants were a median 2% above those of a method in VASP, whose static constant erred by about 25% against measured oxides. That one was 1.6 to 1.8 times too high for five of nine films with much La or Zr, and only 0.4 to 0.6 of the four highest measured constants, those of Nb₂O₅, SrTa₂O₆, LaLuO₃ and a bismuth borate.", "electronic_dielectric_constant": 4.87, "static_dielectric_constant": 25.3, "mean_born_charges_e": {"Nb": 6.36, "O": -2.6, "Ta": 6.55, "Ti": 5.34}}, "run_times": ["r²SCAN+rVV10 relaxation, perturbation theory with a field and Allen–Feldman sums in our DFT code, 6 runs (97 to 104 atoms): 542 to 739 s each on 16 vCPUs (AMD EPYC)."]}